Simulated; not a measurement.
{"reaction": "Ir(thd)(chd) + NH3 → Ir(NH2)(chd) + Hthd", "what": "Exchange of thd in (1,3-cyclohexadiene)(2,2,6,6-tetramethyl-3,5-heptanedionato)iridium with NH3, in the gas", "ligands": {"thd": "2,2,6,6-tetramethyl-3,5-heptanedionato", "chd": "1,3-cyclohexadiene", "NH2": "amido"}, "about": "Each species is calculated as one uncharged molecule in vacuum, in its lowest form found, whatever its form in a real solid, liquid or vapour. Molecules are chosen to fill series, and some have never been made.", "series": ["Exchange of X in Ir(chd)X with NH3, in the gas"], "method": {"program": "The DFT code, in Gaussian basis sets, with all electrons and scalar relativity (X2C).", "structures": "Shapes, conformers and spins were searched with the learned potential OrbMol-v2. The lowest few of each spin were then relaxed in PBE0-D3(BJ), which also gave the harmonic vibrations. That used x2c-TZVPPall on C and H, and the energies' basis on other atoms.", "energies": "Single points on those structures, each with a search for lower electronic states, in x2c-TZVPPall (quadruple zeta from K on) with added diffuse functions, and with no counterpoise correction. Open shells are unrestricted, and so is a singlet where that lowers it. Each species has the spin that is lowest in ωB97M-V, which is the main method. ωB97M(2) is a double hybrid. Its second-order term can fail badly for a partly filled d shell, above all in the first row.", "thermal_terms": "An ideal gas at 1 bar, of rigid rotors with PBE0-D3(BJ)'s unscaled harmonic vibrations. The entropy of modes under about 100 cm⁻¹ is damped by Grimme's formula. Only one conformer counts, so entropies and free energies of floppy molecules are rough. All the methods share these terms, and the spin–orbit shift.", "charges_and_bond_orders": "Intrinsic charges and spin populations come from the DFT code's own form of intrinsic atomic orbitals, and bond orders are Wiberg–Mayer indices in similar orbitals.", "spin_orbit_coupling": "Its shift is that of self-consistent two-component PBE0, in a triple-zeta basis with spin–orbit core potentials on heavy atoms. A light degenerate radical has its first-order lowering instead, and a free F, Cl or Br atom has its hydride's shift plus that lowering (an atom's from the DFT code's built-in PBE atom)."}, "check_against_measurements": "This reaction counts as unchecked, as the check had too few cases like it. On 30 measured exchange enthalpies (nearly all the mean, per ligand, of replacing all of a centre's halides, methyls or hydrides with HF or water), ωB97M-V is off by a mean of 5 kJ/mol (11%), and passes the marks that were set beforehand.", "check_of_the_search": "Of 139 random reactions that were searched again, with 2.5 times the effort and other random starts, 0 of 263 species and 2 of 32 saddles came out over 4 kJ/mol lower. The largest fall in a barrier was 41 kJ/mol (13%). The reaction enthalpies moved by a mean of 0.1 kJ/mol (0.04%). That leaves out 1 whose repeat hadn't ended.", "products_less_reactants": {"enthalpy_at_298_K_kJ_per_mol": {"ωB97M-V": 106.1, "PBE0-D3(BJ)": 94.9, "r²SCAN-D4": 99.5, "ωB97M(2)": 113.6}, "agreement": "The 4 values agree on its sign. They span 19 kJ/mol, or 18% of ωB97M-V's.", "its_parts_kJ_per_mol": {"ωB97M-V electronic energy": 108.1, "spin–orbit shift": 0.1, "PBE0-D3(BJ) zero-point energy": 2.2, "heating to 298 K": -4.4}, "PBE0-D3(BJ)_entropy_at_298_K_J_per_mol_K": 50, "ωB97M-V_Gibbs_energy_at_1_bar_kJ_per_mol": {"298 K": 91, "500 K": 79, "700 K": 67}, "D3(BJ)_dispersion's_part_of_PBE0's_value_kJ_per_mol": 13.7}, "barrier": {"path": "One step, in the reactant's spin, in which one molecule of the co-reactant binds to the centre, and passes a hydrogen to the leaving ligand's donor atom. No other mechanism was searched, and one may be faster. Any complex of the two reactants isn't calculated here. Where a Lewis acid meets a base such as NH3 or H2O, the barrier from their complex can be higher by 100 kJ/mol or more.", "no_result": "In 32 tries the learned potential OrbMol-v2 found no saddle point that joins these reactants and products. That doesn't show that there is none."}, "species": [{"species": "Ir(thd)(chd)", "name": "(1,3-cyclohexadiene)(2,2,6,6-tetramethyl-3,5-heptanedionato)iridium", "formula": "C17H27IrO2", "spin": "singlet", "spins_tried": ["singlet", "triplet"], "starts_relaxed": {"by the learned potential": 54, "by DFT, until clearly higher": 4}, "in_PBE0-D3(BJ)": {"bonds_to_the_centre": [{"ligand": "thd", "count": 1, "binds": "by 2 of its 2 possible donor atoms", "distances_Å": {"Ir–O": [2.022, 2.023]}, "sum_of_those_bonds'_orders": 0.78, "ligand's_intrinsic_charge_e": -0.48}, {"ligand": "chd", "count": 1, "binds": "by 4 of its 4 possible donor atoms", "distances_Å": {"Ir–C": [2.069, 2.07, 2.102, 2.103]}, "sum_of_those_bonds'_orders": 2.2, "ligand's_intrinsic_charge_e": -0.22}], "angles_degrees": {"O–Ir–O": [88], "O–Ir–chd": [136]}, "centre's_charge_e": {"intrinsic": 0.7, "Bader": 0.77}, "dipole_moment_D": 1.37, "highest_filled_level_eV": -5.8, "orbital_gap_eV": 4.65, "zero_point_energy_kJ_per_mol": 1072.8, "entropy_at_298_K_J_per_mol_K": 632, "strongest_harmonic_infrared_bands_[cm⁻¹,km/mol]": [[1456, 111], [1577, 505], [1612, 420], [3041, 190], [3123, 204]], "atoms_Å": "Ir 0.000 0.000 0.000; C -2.855 2.320 2.955; C -3.202 0.837 2.794; C -2.580 0.039 3.943; C -4.715 0.669 2.827; C -2.561 0.348 1.498; O -1.301 0.508 1.463; C -3.326 -0.206 0.473; C -2.821 -0.629 -0.756; C -3.737 -1.165 -1.852; C -5.207 -1.201 -1.454; C -3.271 -2.584 -2.190; C -3.568 -0.265 -3.079; O -1.594 -0.602 -1.088; H -1.776 2.466 2.943; H -3.249 2.691 3.903; H -3.291 2.914 2.149; H -2.973 0.396 4.898; H -2.816 -1.024 3.855; H -1.496 0.151 3.947; H -5.204 1.237 2.033; H -5.011 -0.378 2.738; H -5.096 1.039 3.781; H -4.387 -0.278 0.626; H -5.379 -1.844 -0.589; H -5.793 -1.600 -2.284; H -5.591 -0.204 -1.228; H -3.869 -2.984 -3.012; H -3.386 -3.249 -1.332; H -2.223 -2.585 -2.487; H -3.898 0.754 -2.866; H -4.168 -0.651 -3.906; H -2.524 -0.230 -3.390; C 1.868 1.511 -1.725; C 2.022 2.131 -0.330; C 1.594 1.154 0.740; C 1.946 -0.218 0.671; C 1.798 -0.800 -0.641; C 1.327 0.104 -1.628; H 1.184 2.106 -2.332; H 2.825 1.499 -2.260; H 3.056 2.444 -0.148; H 1.410 3.031 -0.245; H 1.477 1.571 1.736; H 2.148 -0.833 1.538; H 1.884 -1.868 -0.793; H 0.993 -0.338 -2.563"}}, {"species": "NH3", "name": "ammonia", "formula": "H3N", "smiles": "N", "spin": "singlet"}, {"species": "Ir(NH2)(chd)", "name": "amido(1,3-cyclohexadiene)iridium", "formula": "C6H10IrN", "spin": "singlet", "spins_tried": ["singlet", "triplet"], "starts_relaxed": {"by the learned potential": 54, "by DFT, until clearly higher": 4}, "in_PBE0-D3(BJ)": {"bonds_to_the_centre": [{"ligand": "NH2", "count": 1, "distances_Å": {"Ir–N": 1.886}, "bond_order": 0.9, "relaxed_force_constant_N_per_m": 405, "ligand's_intrinsic_charge_e": -0.34}, {"ligand": "chd", "count": 1, "binds": "by 4 of its 4 possible donor atoms", "distances_Å": {"Ir–C": [2.076, 2.076, 2.124, 2.124]}, "sum_of_those_bonds'_orders": 2.24, "ligand's_intrinsic_charge_e": -0.18}], "angles_degrees": {"N–Ir–chd": [166]}, "centre's_charge_e": {"intrinsic": 0.52, "Bader": 0.54}, "dipole_moment_D": 0.24, "highest_filled_level_eV": -5.8, "orbital_gap_eV": 5.02, "zero_point_energy_kJ_per_mol": 397.0, "entropy_at_298_K_J_per_mol_K": 375, "strongest_harmonic_infrared_bands_[cm⁻¹,km/mol]": [[411, 64], [655, 48], [724, 49], [1044, 26], [3040, 69]], "atoms_Å": "Ir 0.000 0.000 0.000; N 0.317 0.953 -1.597; H 1.136 0.714 -2.142; H -0.199 1.696 -2.041; C -1.803 1.010 2.061; C -2.623 -0.025 1.279; C -1.707 -1.017 0.601; C -0.591 -1.566 1.307; C 0.165 -0.612 2.027; C -0.325 0.726 1.917; H -2.004 2.017 1.689; H -2.069 1.010 3.124; H -3.233 0.465 0.519; H -3.315 -0.564 1.936; H -2.181 -1.670 -0.126; H -0.225 -2.572 1.153; H 1.132 -0.860 2.444; H 0.338 1.509 2.274"}}, {"species": "Hthd", "name": "2,2,6,6-tetramethyl-3,5-heptanedione (enol)", "formula": "C11H20O2", "smiles": "CC(C)(C)C(=O)/C=C(\\O)C(C)(C)C", "spin": "singlet"}], "run_times": ["search over shapes, conformers and spins, with the learned potential OrbMol-v2, 4 runs (4 to 47 atoms): 11 to 912 s each on 4 vCPUs (AMD EPYC).", "PBE0-D3(BJ) relaxations and vibrations, in the DFT code (47 atoms): 1,302 s on 32 vCPUs (AMD EPYC).", "single points in four functionals, with PBE0's charges and bond orders, in the DFT code (47 atoms): 646 s on 32 vCPUs (AMD EPYC).", "PBE0-D3(BJ) relaxations and vibrations, in the DFT code (4 atoms): 7 s on 4 vCPUs (AMD EPYC).", "single points in four functionals, with PBE0's charges and bond orders, in the DFT code (4 atoms): 15 s on 4 vCPUs (AMD EPYC).", "PBE0-D3(BJ) relaxations and vibrations, in the DFT code (18 atoms): 629 s on 8 vCPUs (AMD EPYC).", "single points in four functionals, with PBE0's charges and bond orders, in the DFT code (18 atoms): 406 s on 8 vCPUs (AMD EPYC).", "PBE0-D3(BJ) relaxations and vibrations, in the DFT code (33 atoms): 122 s on 16 vCPUs (AMD EPYC).", "single points in four functionals, with PBE0's charges and bond orders, in the DFT code (33 atoms): 116 s on 16 vCPUs (AMD EPYC).", "PBE0 single points without and with spin–orbit coupling, in the DFT code (47 atoms): 87 s on 16 vCPUs (Intel Xeon).", "PBE0 single points without and with spin–orbit coupling, in the DFT code (4 atoms): 3 s on 4 vCPUs (AMD EPYC).", "PBE0 single points without and with spin–orbit coupling, in the DFT code, 2 runs (18 to 33 atoms): 17 to 37 s each on 8 vCPUs (AMD EPYC).", "search for the saddle point, with the learned potential OrbMol-v2 (51 atoms): 3,211 s on 4 vCPUs (AMD EPYC)."]}